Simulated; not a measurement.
{"formula": "IrO2", "space_group": "P4_2/mnm", "property": "a calculation that gave no result", "of": {"calculation": "a search for hops in a learned potential", "settings": {"ion": "O", "by": "interstitial"}}, "method": {"name": "a search for hops in a learned potential, for the crystal as relaxed in r²SCAN", "program": "UPET 0.3.1, and the DFT code"}, "structure": {"cell": {"a": 4.487, "c": 3.162}, "sites": [["Ir", "2a", 0, 0, 0], ["O", "4f", 0.3086, 0.3086, 0]], "relaxed_in": "r²SCAN", "starting_structure": "a measured one from the Crystallography Open Database"}, "ground_state": {"method": "r²SCAN", "program": "dft", "energy_above_hull_meV_per_atom": 0, "magnetic_order": "none"}, "notes_on_the_results": {"notes": ["No barrier is given for interstitial O, since the search in the learned potential failed to reach the saddle of a hop that may decide the barrier, and a second search, in PET-OMat, gave no sound path either. So DFT had no sound path to calculate. The search ran in the learned potential PET-MAD, in a supercell of 48 atoms that repeats every 9.0 Å, with the crystal's lattice held. The interstitial and its saddles were then relaxed again in a cell of 288 atoms (15.5 Å), whose energies are given. The interstitial can rest in several forms. Form A is at (0.11, 0.35, 0.00), with 1 Ir at 1.85 Å and 1 O at 1.38 Å. Form B, which is 0.38 eV higher, is at (0.07, 0.42, 0.30), with 2 Ir at 1.96 to 2.02 Å and 4 O at 2.06 to 2.41 Å. Energies are counted from the interstitial's lowest form. The interstitial's lowest hop is one from form A to form A, in which 2 atoms move together, by 0.92 and 0.92 Å, with its saddle at 0.31 eV. Of 22 candidate hops, 2 were followed to a saddle, and 1 of those proved to be several hops in a row. Halfway along, and roughly relaxed by the potential in the smaller cell, 2 hops whose saddles weren't reached lie at 0.03 eV (though its saddle is probably over 0.34) and 0.17 eV (though its saddle is probably over 0.34). The search broke down there, so that is no result. Every barrier, place, length and energy here, but the perfect crystal's, comes from structures that the learned potential relaxed and DFT didn't. Fixed settings of the search for hops, unless a run says otherwise: BFGS relaxes the defect's forms to 0.015 eV/Å or for 150 steps, whichever comes first. A band starts with 5 to 9 images between its ends, and has springs of 1 eV/Å² and the improved tangent. FIRE moves it to 0.3 eV/Å or for 25 steps, and then, with its top image climbing and looser limits for the others, to 0.04 eV/Å or for 80 steps. A band that passes a resting place is split there. A top image that hasn't settled is then moved on its own, by BFGS. A hop is given up if its ends relax to other places, if over 0.12 eV/Å is left on its top image, or if an atom jumps over 2.2 Å between images. In a larger cell BFGS relaxes each form and saddle to 0.01 eV/Å or for 110 steps, with a saddle kept from moving along its band. Any band still running 120 minutes into the search is stopped, and so is any relaxation at 180 minutes. Within one search, any second potential only recalculates the energies, with no atom moved, and its figures aren't given here."]}, "run_times": {"this_calculation": ["The learned potential PET-MAD, relaxations and nudged elastic bands for an interstitial's hops (49 atoms, at least 2 paths, minima and saddles relaxed again with 289 atoms): 17 min on 16 vCPUs (AMD EPYC).", "The learned potential PET-OMat, relaxations and nudged elastic bands for an interstitial's hops (49 atoms, at least 4 paths, minima and saddles relaxed again with 289 atoms): 6.1 min on 16 vCPUs (AMD EPYC).", "Together these used 6.1 vCPU-hours."]}}